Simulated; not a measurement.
{"formula": "SrPtSi", "space_group": "P2_13", "property": "orbital make-up of the electronic states", "method": {"name": "r²SCAN, with Löwdin's projections of the states", "program": "our DFT code", "known_error": "In our tests on 61 crystals, our DFT code and VASP agreed within 0.05 eV on a centre and 1 point on a share nine times in ten, but another choice of orbitals often changes a share by 10 to 60% of itself, and typically moves a centre by 0.1 eV, or by 0.3 for an early metal's d and 0.7 for a metal's p."}, "notes": ["Our DFT code projects the states on free atoms' orbitals, made orthogonal by Löwdin's method, and our own script averages over energy, so counts and shares are approximate.", "A shell's centre is the mean energy of the middle 80% of its filled states, over all its element's atoms, and its marks are the means around their 10% and 90% points. Its count includes its share of the bonds, so a formally empty shell has one too.", "Energies are from the Fermi level, and states are counted down to −12 eV, or −17 for Si 3p. A shell may have gaps between its marks, so its centre is a mean and needn't be a level. Weight in a distant band can pull a mark far out, and the centre too.", "Densities of states are of both spins, and are converged to about 5%, except beside narrow peaks and in dips. Those at the Fermi level are averaged over about 0.1 eV, so beside a steep edge they take in its tail.", "The rest of the states lies in shells that aren't named, such as most elements' outer s, or in no orbital, as between the atoms. Most metals' empty p shells aren't projected on, so their neighbours' counts and shares take in part of that weight.", "The empty d shell of Sr is projected on for the shares, and not for the counts.", "The d shell of Sr is wide enough to take in part of the neighbours' states, so its weight at the Fermi level can be too high.", "These states are calculated without spin–orbit coupling, which would split Pt 5d."], "values": {"filled_shells": {"Pt 5d": {"electrons_per_atom": 9.1, "centre_eV": -3.89, "lower_mark_eV": -5.4, "upper_mark_eV": -2.5}, "Si 3p": {"electrons_per_atom": 3.3, "centre_eV": -3.07, "lower_mark_eV": -5.5, "upper_mark_eV": -0.6}}, "states_at_the_fermi_level_per_eV_per_atom": 0.17, "mean_states_per_eV_per_atom_in_ranges_from_the_fermi_level": {"−1.5 to 0 eV": 0.44, "−0.3 to 0 eV": 0.21, "0 to 0.3 eV": 0.16, "0 to 1.5 eV": 0.38}, "shares_at_the_fermi_level_percent": {"Si 3p": 40, "Sr 4d": 31, "Pt 5d": 17, "the rest": 13}, "states_at_the_fermi_level_per_eV_per_atom_of_its_element": {"Sr 4d": 0.16, "Pt 5d": 0.086, "Si 3p": 0.21}}, "structure": {"cell": {"a": 6.51}, "sites": [["Sr", "4a", 0.1184, 0.1184, 0.1184], ["Pt", "4a", 0.8385, 0.8385, 0.8385], ["Si", "4a", 0.4091, 0.4091, 0.4091]], "relaxed_in": "r²SCAN", "starting_structure": "a calculated one from the Materials Project"}, "ground_state": {"method": "r²SCAN", "program": "our DFT code", "energy_above_hull_meV_per_atom": 0, "magnetic_order": "none"}, "notes_on_the_results": {"notes": ["Within 1.5 eV of the Fermi level the density of states, per eV and atom and averaged over about 0.1 eV, is highest (0.94) at +0.75 eV. It stays above half of that from +0.58 to +0.88 eV. Within 1.5 eV of the Fermi level it is lowest (0.15) at +0.20 eV."]}, "run_times": {"this_property": ["Our DFT code, r²SCAN single point with density of states, 2 runs (12 atoms, 6×6×6 k-mesh, 10×10×10 k-mesh for the density of states): 21 to 29 s each on 16 vCPUs (AMD EPYC).", "Of these, the runs added for the analysis of the shells used 7.7 vCPU-minutes.", "Of these, the runs added for the analysis of the Fermi level used 5.6 vCPU-minutes."]}}